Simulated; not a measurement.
{"formula": "Sc4RuIr3", "space_group": "I4/mmm", "property": "Mössbauer parameters", "of": {"nucleus": "193Ir"}, "method": {"name": "r²SCAN", "program": "dft", "known_error": "These runs use's own PAW data, which differ from the ground state's."}, "notes": ["Spin–orbit coupling is left out, which can move the gradients at and beside Ir. In our tests it moved some heavy elements' by next to nothing, and Bi's in Bi₂Se₃ by over half."], "caution": "Some of these results are doubtful; see the notes after them.", "values": {"sites": {"Ir1": {"isomer_shift_mm_per_s": 1.36, "quadrupole_splitting_mm_per_s": 1.05, "Vzz_1e21_V_per_m2": 6.79, "asymmetry": 0, "Vzz_axis": "along c"}, "Ir2": {"isomer_shift_mm_per_s": 1.1, "quadrupole_splitting_mm_per_s": -0.61, "Vzz_1e21_V_per_m2": -3.99, "asymmetry": 0, "Vzz_axis": "along c"}}, "mean_isomer_shift_mm_per_s": 1.19}, "structure": {"cell": {"a": 4.528, "c": 12.836}, "sites": [["Sc", "8g", 0, 0.5, 0.1238], ["Ru", "2a", 0, 0, 0], ["Ir", "2b", 0, 0, 0.5], ["Ir", "4e", 0, 0, 0.2497]], "relaxed_in": "r²SCAN", "starting_structure": "a calculated one from the Alexandria database"}, "ground_state": {"method": "r²SCAN", "program": "dft", "energy_above_hull_meV_per_atom": 1, "magnetic_order": "none"}, "notes_on_the_results": {"notes": ["The parameters are for atoms at rest. Velocities are for the γ ray of 73 keV. The splitting has the sign of eQVzz, for the ground level's tabulated quadrupole moment Q of +751 mb (Stone, IAEA, INDC(NDS)-0833, 2021). A site's number counts its element's sites in the structure's order.", "At Ir2, a coarser mesh of k-points changes the quadrupole splitting by 0.08 mm/s.", "By Löwdin's projections in the DFT code, Ir1's d orbitals hold 8.12 electrons, and dxy + dx²−y² − (dxz + dyz)/2 − dz² is +0.01, with z along the axis of Vzz; Ir2's d orbitals hold 8.13 electrons, and dxy + dx²−y² − (dxz + dyz)/2 − dz² is −0.02, with z along the axis of Vzz. These counts move charge from anions to cations, so they compare only between sites with like neighbours, and to about 0.03 electron. A positive imbalance makes Vzz more positive, but uneven p orbitals, which aren't counted, often outweigh it.", "The isomer shift is against Ir metal, from the density at the nucleus by a straight line that is fitted to the measured shifts of 7 sites. So few sites make the known error itself unsure, and five of them are complex ions, which we calculated in salts of our own choice."]}, "run_times": {"this_property": ["r²SCAN single point with electric field gradients (8 atoms, 3,087 k-points): 94 s on 4 vCPUs (Intel Xeon).", "r²SCAN single point with electric field gradients on a coarser k-mesh as a check (8 atoms, 1,600 k-points): 89 s on 4 vCPUs (Intel Xeon).", "r²SCAN single point (8 atoms, 800 k-points): 21 s on 4 vCPUs (AMD EPYC).", "Together these used 14 vCPU-minutes."]}}